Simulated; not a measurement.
{"formula": "Rb2SrThSe4", "space_group": "P2/m", "property": "relaxed structure and formation energy", "method": {"name": "r²SCAN+rVV10", "program": "our DFT code"}, "notes": ["A learned potential took the relaxation's first steps, and DFT finished it. No distortion of lower symmetry was looked for, except any that an order of spins or orbitals brings, so the crystal may be unstable against one.", "The values with spin–orbit coupling rest on a further run, with no atom moved. All the others leave it out. In our tests on ThN and ThTe, the coupling raised the formation energy by 0.01 eV per atom in our DFT code, but by 0.06 and 0.03 in VASP.", "The hull is built from a list of measured and predicted phases of these elements, in the same method. Most of those were relaxed by a learned potential and then loosely by DFT, which in a few left the potential's cell as it was.", "In our tests the cohesive energies of Th to Cm missed by up to 1 eV per atom.", "A label such as Rb1 counts that element's sites, in the structure's order.", "The formation energy is relative to bcc Rb, fcc Sr (ferromagnetic in r²SCAN+rVV10, unlike the real metal; the moments lower that metal by about 8 meV per Sr atom), fcc Th and trigonal Se.", "Our list of phases has no other structure of this formula, so none was compared.", "Thorium has no stable isotope, so this crystal is radioactive.", "The gap in r²SCAN+rVV10 is typically 20 to 30% too narrow, by our tests."], "structure": {"cell": {"a": 7.667, "b": 4.425, "c": 8.277, "beta": 107.81}, "sites": [["Rb", "1a", 0, 0, 0], ["Rb", "1e", 0.5, 0.5, 0], ["Sr", "1f", 0, 0.5, 0.5], ["Th", "1g", 0.5, 0, 0.5], ["Se", "2m", 0.2554, 0, 0.7049], ["Se", "2n", 0.2809, 0.5, 0.2969]], "relaxed_in": "r²SCAN+rVV10", "before_relaxation": {"source": "a calculated one from the Alexandria database", "space_group": "P2/m", "cell": {"a": 7.76, "b": 4.467, "c": 8.397, "beta": 107.76}, "sites": [["Rb", "1a", 0, 0, 0], ["Rb", "1e", 0.5, 0.5, 0], ["Sr", "1f", 0, 0.5, 0.5], ["Th", "1g", 0.5, 0, 0.5], ["Se", "2m", 0.256, 0, 0.7021], ["Se", "2n", 0.2837, 0.5, 0.3001]]}}, "values": {"formation_energy_eV_per_atom": -1.966, "energy_above_hull_meV_per_atom": 1, "cohesive_energy_eV_per_atom": 4.56, "band_gap_eV": 2.35, "gap_is_direct": true, "least_direct_gap_eV": 2.35, "density_g_per_cm3": 5.01, "volume_Å3_per_atom": 33.42, "magnetic_order": "none", "formation_energy_with_spin_orbit_eV_per_atom": -1.966, "band_gap_with_spin_orbit_eV": 2.27, "least_direct_gap_with_spin_orbit_eV": 2.27, "dimensions_of_bonding": 3, "is_polar": false, "nearest_neighbours_Å": {"Th–Se": 2.89, "Sr–Se": 3.09, "Rb–Se": 3.37}, "neighbours": {"Rb1": "6 Se (4 at 3.51 and 2 at 3.57 Å) [RbSe₆ octahedron, angles 78 to 102°]", "Rb2": "6 Se (2 at 3.37 and 4 at 3.40 Å) [RbSe₆ octahedron, angles 76 to 104°]", "Sr": "6 Se (4 at 3.09 and 2 at 3.11 Å) [SrSe₆ octahedron, angles 83 to 97°]", "Th": "6 Se (2 at 2.89 and 4 at 2.97 Å) [ThSe₆ octahedron, angles 84 to 96°]", "Se1": "1 Th at 2.89 Å, 2 Sr at 3.09 Å and 3 Rb (2 at 3.40 and 1 at 3.57 Å)", "Se2": "2 Th at 2.97 Å, 1 Sr at 3.11 Å and 3 Rb (1 at 3.37 and 2 at 3.51 Å)"}, "lowest_mixture_of_other_formulas": [{"formula": "Rb2ThSe3", "space_group": "C2/m", "share_of_atoms": 0.75, "formation_energy_eV_per_atom": -1.828, "structure_is_from": "Alexandria"}, {"formula": "SrSe", "space_group": "Fm-3m", "share_of_atoms": 0.25, "formation_energy_eV_per_atom": -2.388, "structure_is_from": "the Materials Project"}], "energy_above_that_mixture_meV_per_atom": 1}, "notes_on_the_results": {"notes": ["Through its 6 Se, Sr shares edges with 2 Sr and 4 Th. Through its 6 Se, Th shares edges with 4 Sr and 2 Th. That count leaves out Rb.", "No moments survive from a start with parallel spins.", "The band gap is direct, at Γ."], "on_the_method": {"known_error": "On compounds with a large volume per atom in our tests, it missed measured formation enthalpies by 0.06 eV per atom and volumes by 1.7% on average. Its competing phases and elements may have used any of our builds. Put on one zero, their energies agreed within 0.13 meV per atom in nine of ten, but about one magnetic run in fifty ended in another state."}}, "run_times": {"relaxation_and_ground_state": ["The learned potential PET-MAD, first guess at the structure, which DFT may not use (8 atoms): 11 s on 4 vCPUs (AMD EPYC).", "Our DFT code, r²SCAN+rVV10 single point, 3 runs (8 atoms): from 9 s (32 k-points) to 27 s (140 k-points) on 4 vCPUs (Intel Xeon), summing to 53 s.", "Our DFT code, r²SCAN+rVV10 relaxation (8 atoms, 36 k-points, 5 steps): 21 s on 4 vCPUs (Intel Xeon).", "Our DFT code, r²SCAN+rVV10 single point with band energies (8 atoms, 36 k-points, bands at 96 k-points): 6 s on 16 vCPUs (Intel Xeon).", "Our DFT code, r²SCAN+rVV10 single point with band energies (8 atoms, 36 k-points, bands at 21 k-points): 19 s on 4 vCPUs (Intel Xeon).", "Our DFT code, r²SCAN+rVV10+SOC single point with band energies (8 atoms, 32 k-points, bands at 12 k-points): 14 s on 16 vCPUs (Intel Xeon).", "Together these used 12 vCPU-minutes."]}}